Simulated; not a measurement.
{"formula": "Sr3Au2In3", "space_group": "Cmcm", "property": "plasma frequency and Fermi velocity", "method": {"name": "r²SCAN", "program": "The DFT code and BoltzTraP2 26.3.1", "known_error": "In our tests on 28 metals, its plasma frequencies missed the measured ones by 13% in the median and were mostly too high, most of all in the magnets Fe and FeSn, at 1.7 and 2.6 times the measured."}, "notes": ["BoltzTraP2 interpolated the bands from 1560 irreducible k-points. The sums over the Fermi surface are at 300 K, without spin–orbit coupling. The plasma frequency is Drude's, unscreened. All electrons are taken to have one mean free path λ, which isn't calculated. Correlations that make electrons heavier are left out."], "values": {"plasma_frequency_eV": 2.98, "rms_fermi_velocity_1e5_m_per_s": 3.73, "resistivity_times_mean_free_path_1e-16_ohm_m2": 23.8, "lowest_plasma_frequency_eV": 2.15, "highest_plasma_frequency_eV": 3.61, "resistivity_times_mean_free_path_along_best_axis_1e-16_ohm_m2": 17.6, "resistivity_times_mean_free_path_along_worst_axis_1e-16_ohm_m2": 40.1}, "structure": {"cell": {"a": 4.868, "b": 11.341, "c": 16.677}, "sites": [["Sr", "4c", 0, 0.1366, 0.25], ["Sr", "8f", 0, 0.4215, 0.1086], ["Au", "8f", 0, 0.2894, 0.6058], ["In", "4c", 0, 0.8399, 0.25], ["In", "8f", 0, 0.133, 0.0367]], "relaxed_in": "r²SCAN", "starting_structure": "a calculated one from the Alexandria database"}, "ground_state": {"method": "r²SCAN", "program": "dft", "energy_above_hull_meV_per_atom": 52, "magnetic_order": "none"}, "notes_on_the_results": {"notes": ["The plasma frequency is 3.61 eV along a, 2.99 along c and 2.15 along b, with a root mean square of 2.98. On their own k-mesh, these sums have 0.70 states per eV and atom at the Fermi level.", "The resistivity times λ is 17.6 × 10⁻¹⁶ Ω m² along a, 22.6 along c and 40.1 along b, with a harmonic mean of 23.8."]}, "run_times": {"this_property": ["r²SCAN single point with band energies, 10 runs (16 atoms, 120 k-points): from 13 s (bands at 42 k-points) to 1.8 min (bands at 320 k-points) on 16 vCPUs, summing to 9.2 min.", "BoltzTraP2, band interpolation and Boltzmann transport, 5 runs (16 atoms, 10 bands): from 4 s (42 irreducible k-points) to 23 s (1,560 irreducible k-points) on 4 vCPUs (AMD EPYC), summing to 44 s.", "Together these used 2.5 vCPU-hours."]}}